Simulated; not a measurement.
{"step": "acac* + NH3* → Hacac* + NH2*", "abbreviations": {"Hacac": "acetylacetone (enol), C5H8O2", "acac": "acetylacetonate, C5H7O2"}, "face": "Ir(211)", "about": "Part of a network of reactions for the thermal atomic layer deposition of Ir on itself. The slab was cut from the crystal at rev-vdW-DF2's lattice (a = 3.859 Å), and is 8.5 Å thick, with its lowest 50% of atoms held. It has (111) terraces three atoms wide, between (100) steps. In rev-vdW-DF2's tests of this slab with Cl, CO and an adatom, a finer k-mesh than the energies' moved an energy of adsorption by up to 0.008 eV (0.4%), a wider cell (where the site was the same) by 0.009 eV (0.5%), and more held layers by 0.02 eV (1.2%), where the percentages are of those energies' mean size.", "method": "Plane-wave PAW DFT in our DFT code. rev-vdW-DF2 made the structures and vibrations, from starts that learned potentials proposed, and r²SCAN+rVV10, optB88-vdW and RPBE are single points on those structures. optB88-vdW is close kin to rev-vdW-DF2, so their agreement shows little, and RPBE has no dispersion, so it binds large fragments too weakly. A star marks what is adsorbed. Each fragment is alone in its cell on a clean face, where a film that grows is crowded and rough. Energies are electronic, with no zero-point energy unless they say so. The slab is Ir72, with its lowest 36 atoms held, in a cell of 1.09 nm² by 27.5 Å, with a dipole correction. Its k-mesh is 2×2 shifted for structures and 3×3 shifted for energies, which are extrapolated from a Gaussian smearing of 0.2 eV. Each energy had a search for lower electronic states. rev-vdW-DF2's also tested for a magnet, and the other methods have spin only where it found one. Wavenumbers are with the slab held still, so by the reduced mass the stretch of a bond to one of its atoms is too low, by up to about half where that atom is much the lighter. Reactants and products are each at their lowest found, and apart, from runs that aren't among those timed here. Atoms count as bonded within 1.22 times the sum of their covalent radii plus 0.1 Å, and hollows of different stacking aren't told apart.", "search": "The learned potential PET-MAD began 18 scans and 40 guesses with the bonds half made, and refined the lowest, which it also tried at 24 other places. Another learned potential climbed from 32 copies of the lowest tops. DFT tried 2 of the lowest paths, and a lower one may exist. Moves between sites and conformers are taken to be faster than the step. One calculator jumped between all these structures, which is the likely cause of any warning on its trajectory's energy.", "known_errors": ["Against 15 barriers of small molecules on Ru, Rh, Ir and NiAl, derived from measurements (three are those of functionals that match molecular beams, one of them RPBE), the mean absolute error was 0.41 eV (46% of the mean size) in rev-vdW-DF2, 0.50 (55%) in r²SCAN+rVV10, 0.35 (39%) in optB88-vdW and 0.16 (18%) in RPBE. On average rev-vdW-DF2 put the 7 from the gas 0.56 eV (77%) too low, the 5 splittings on the surface 0.29 eV (31%) too low and the 3 recombinations 0.28 eV (22%) too high. In rev-vdW-DF2, 29 differences between them of over 0.2 eV (0.87 on average) were 58% off, and 86% had the right sign. So rev-vdW-DF2 missed our pass mark (0.2 eV and 25%, with differences under 50% off and 85% right in sign). RPBE met it. Trends between faces are barely tested. No measured case had a halogen, a precursor or a large ligand, or was on Mo or a silicide.", "A random 162 steps were searched again on PET-MAD alone, about three times as hard and from another seed. In rev-vdW-DF2 its top was over 0.1 eV lower (about 14% of a typical barrier) in 24, and that much higher in 11. Only 10 of the lower ones were converged saddles that lead to the products, and those were at most 0.5 eV lower.", "As a test of the program alone, VASP made r²SCAN+rVV10 single points on the same structures for 1099 steps of smaller fragments without spin. Its barriers differed from our DFT code's by a mean 0.004 eV (0.6% of their mean size), and by at most 0.03."], "outcome": "The top is a saddle that was converged on DFT's forces, with a negative curvature along its mode. DFT relaxations from its two sides gave the structures before and after it. Those could stop at 0.05 eV/Å, so either may be a shelf and no true minimum.", "top_above_the_reactants_eV": {"rev-vdW-DF2": 1.06, "r²SCAN+rVV10": 1.14, "optB88-vdW": 1.01, "RPBE": 1.14, "range": "0.13 eV, 12% of their mean size (0.13 eV without RPBE)"}, "reaction_energy_eV": {"rev-vdW-DF2": -0.02, "r²SCAN+rVV10": -0.05, "optB88-vdW": 0.01, "RPBE": 0.14, "range": "0.19 eV, of values near zero (0.06 eV without RPBE)", "signs": "differ, but only by RPBE's"}, "rates": {"about": "By transition-state theory, at kT/h over the highest in free energy of the top and the two sides, with no tunnelling, diffusion or count of equivalent paths. Where two fragments meet, a constant is per site, and is to be multiplied by both coverages. The adsorbate's atoms vibrate harmonically on a rigid slab, with imaginary modes and those under 50 cm⁻¹ raised to that, which understates the entropy of what is loosely bound.", "°C": [200, 300, 400], "forward": {"rev-vdW-DF2_zero_point_change_to_the_top_eV": -0.11, "rev-vdW-DF2_prefactor_over_the_top_at_300_°C_per_s": "3.2e+12", "log10_rate_constant_per_s": {"rev-vdW-DF2": [2.4, 4.2, 5.4], "r²SCAN+rVV10": [1.5, 3.4, 4.8], "optB88-vdW": [2.9, 4.6, 5.8], "RPBE": [1.6, 3.5, 4.9], "range": [1.4, 1.2, 1.0], "range_without_RPBE": [1.4, 1.2, 1.0]}}, "backward": {"rev-vdW-DF2_zero_point_change_to_the_top_eV": -0.11, "rev-vdW-DF2_prefactor_over_the_top_at_300_°C_per_s": "4.3e+13", "log10_rate_constant_per_s": {"rev-vdW-DF2": [3.3, 5.2, 6.5], "r²SCAN+rVV10": [2.1, 4.2, 5.6], "optB88-vdW": [4.1, 5.8, 7.1], "RPBE": [4.2, 5.9, 7.1], "range": [2.1, 1.7, 1.5], "range_without_RPBE": [2.0, 1.6, 1.5]}}}, "in_rev-vdW-DF2": {"apart": {"acac*": "C to 1 Ir (×2); O to 1 Ir (×2)", "NH3*": "N to 1 Ir", "Hacac*": "C to 1 Ir (×3); O to 1 Ir", "NH2*": "N to 2 Ir"}, "along_the_path": {"before": {"eV_against_the_top_on_the_structures_mesh": -0.51, "parting_N15–H17_Å": 1.05, "forming_O6–H17_Å": 1.71, "bonded": "C to 1 Ir (×2); O to 1 Ir; N to 1 Ir"}, "top": {"eV_against_the_top_on_the_structures_mesh": 0.0, "parting_N15–H17_Å": 1.43, "forming_O6–H17_Å": 1.11, "bonded": "C to 1 Ir (×2); O to 1 Ir; N to 1 Ir"}, "after": {"eV_against_the_top_on_the_structures_mesh": -0.01, "parting_N15–H17_Å": 1.63, "forming_O6–H17_Å": 1.03, "bonded": "C to 1 Ir (×2); O to 1 Ir; N to 1 Ir"}}, "at_the_top": {"bonds_to_the_slab_Å": {"C5–Ir(s)": [2.42], "C7–Ir(s)": [2.16], "O14–Ir(s)": [2.08], "N15–Ir(s)": [2.05]}, "own_bonds_Å": {"C1–C5": 1.5, "C5–O6": 1.31, "C5–C7": 1.47, "C7–C9": 1.45, "C9–C10": 1.49, "C9–O14": 1.27}, "bader_charge_e": -0.3, "bader_charges_e": {"C1": 0.03, "C5": 0.65, "O6": -1.12, "C7": -0.12, "C9": 0.8, "C10": -0.0, "O14": -1.07, "N15": -1.04}, "work_function_eV": {"clean": 5.53, "with_it": 4.48}, "d_band_centre_of_the_bonded_atoms_when_clean_eV": -1.9, "largest_move_of_a_slab_atom_Å": 0.09, "wavenumbers_cm-1": "319i 48 53 63 97 114 132 140 178 182 239 262 305 356 387 448 474 484 506 548 627 766 778 787 895 940 970 983 991 1001 1110 1172 1247 1259 1318 1334 1349 1383 1407 1412 1416 1464 1487 1500 1585 2832 2932 2992 2996 3040 3057 3073 3320 3405", "structure_Å": "C1 0.00 0.00 2.80; H2 -0.07 -0.04 3.90; H3 -0.60 0.83 2.43; H4 -0.41 -0.94 2.41; C5 1.46 0.09 2.44; O6 2.15 -0.91 2.92; C7 2.16 1.32 2.06; H8 3.23 1.31 2.33; C9 1.57 2.64 2.24; C10 2.39 3.73 2.83; H11 3.07 3.37 3.62; H12 3.03 4.14 2.01; H13 1.75 4.54 3.19; O14 0.39 2.93 1.88; N15 4.51 -0.93 2.00; H16 5.07 -0.07 2.08; H17 3.21 -0.88 2.61; H18 5.06 -1.69 2.40; Ir(s) 1.83 0.51 0.09; Ir(s) -0.29 2.27 0.04; Ir(s) 3.99 -1.24 0.04"}}, "run_times": ["a search for a fragment's poses with the learned potential PET-MAD (86 atoms): 823 s on 16 vCPUs (AMD EPYC).", "a search for a step's saddles with the learned potential PET-MAD (90 atoms): 1,400 s on 16 vCPUs (AMD EPYC).", "rev-vdW-DF2 search for a saddle and its ends in our DFT code, with the learned potential PET-MAD choosing the steps (90 atoms): 945 s on 16 vCPUs (AMD EPYC).", "rev-vdW-DF2 relaxation of a slab in our DFT code (72 atoms): 37 s on 16 vCPUs (AMD EPYC).", "rev-vdW-DF2 single point on a slab in our DFT code, with a search for lower electronic states, 3 runs (72 to 90 atoms): 43 to 1,097 s each on 16 vCPUs (AMD EPYC, Intel Xeon).", "r²SCAN+rVV10 single point on a slab in our DFT code, with a search for lower electronic states, 2 runs (72 to 90 atoms): 219 to 302 s each on 16 vCPUs (AMD EPYC).", "optB88-vdW single point on a slab in our DFT code, with a search for lower electronic states, 2 runs (72 to 90 atoms): 76 to 80 s each on 16 vCPUs (AMD EPYC).", "RPBE single point on a slab in our DFT code, with a search for lower electronic states, 2 runs (72 to 90 atoms): 53 to 92 s each on 16 vCPUs (AMD EPYC, Intel Xeon).", "searches for saddles and their ends with a learned potential, and not DFT (90 atoms): 31 s on one shared H100.", "rev-vdW-DF2 force constants of an adsorbate by finite differences in our DFT code, 3 runs (90 atoms): 888 to 2,218 s each on 16 vCPUs (AMD EPYC, Intel Xeon)."]}